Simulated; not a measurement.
{"formula": "Sc4Co2CuGa", "space_group": "R-3m", "property": "relaxed structure and formation energy", "method": {"name": "r²SCAN", "program": "dft", "known_error": "On magnetic metals in our tests, it missed measured formation enthalpies by 0.08 eV per atom and volumes by 2% on average. Its competing phases and elements may have used any of our builds. Put on one zero, their energies agreed within 0.13 meV per atom in nine of ten, but about one magnetic run in fifty ended in another state."}, "notes": ["A learned potential took the relaxation's first steps, and DFT finished it. No distortion of lower symmetry was looked for, except any that an order of spins or orbitals brings, so the crystal may be unstable against one.", "The hull is built from a list of measured and predicted phases of these elements, in the same method. Most of those were relaxed by a learned potential and then loosely by DFT, which in a few left the potential's cell as it was.", "In our tests the cohesive energies of 22 transition metals missed by 0.4 eV per atom on average, and a compound carries its elements' errors in proportion.", "The states at the Fermi level are averaged over about 0.1 eV.", "A label such as Sc1 counts that element's sites, in the structure's order.", "The formation energy is relative to hcp Sc (ferromagnetic in r²SCAN, unlike the real metal; the moments lower that metal by about 40 meV per Sc atom), ferromagnetic fcc Co (lower in r²SCAN than its usual form), fcc Cu and α-Ga.", "Our list of phases has no other structure of this formula, so none was compared.", "r²SCAN puts the magnetic metals Cr, Fe and Co too low in energy beside many of their compounds, so one that has been made can seem unstable, most of all where that element is among its competing phases. In our tests, the formation energies of CoSb, Co₂P, Zr₂Co, HfCo₂, FeGe, FeSi and Cr₃Si lay about 0.1 to 0.2 eV per atom above measured ones, but those of Pt's alloys with Cr or Fe (CrPt₃, FePt, FePt₃ and Fe₃Pt) lay about as far below.", "r²SCAN can give a metal moments that are too large, or that the real one lacks, and can choose the wrong order."], "values": {"formation_energy_eV_per_atom": -0.384, "energy_above_hull_meV_per_atom": 29, "cohesive_energy_eV_per_atom": 4.42, "band_gap_eV": 0.0, "states_at_fermi_level_per_eV_per_atom": 0.45, "unenhanced_sommerfeld_coefficient_mJ_per_K2_per_mol_of_atoms": 1.05, "density_g_per_cm3": 5.31, "volume_Å3_per_atom": 16.86, "magnetic_order": "ferromagnetic", "kind_of_order_is_decided_in_this_method": true, "net_moment_μB_per_formula_unit": 1.33, "dimensions_of_bonding": 3, "is_polar": false, "nearest_neighbours_Å": {"Sc–Cu": 2.75, "Sc–Co": 2.77, "Sc–Ga": 2.81}, "neighbours": {"Sc1": "1 Cu at 2.75 Å, 4 Co (3 at 2.77 and 1 at 2.81 Å), 3 Ga at 2.81 Å and 6 Sc (3 at 3.22 and 3 at 3.29 Å)", "Sc2": "3 Cu at 2.78 Å, 4 Co (1 at 2.80 and 3 at 2.82 Å), 1 Ga at 2.84 Å and 6 Sc (3 at 3.19 and 3 at 3.22 Å)", "Co": "8 Sc at 2.77 to 2.82 Å, 3 Ga at 3.21 Å and 3 Cu at 3.25 Å", "Cu": "8 Sc (2 at 2.75 and 6 at 2.78 Å) and 6 Co at 3.25 Å", "Ga": "8 Sc (6 at 2.81 and 2 at 2.84 Å) and 6 Co at 3.21 Å"}, "lowest_mixture_of_other_formulas": [{"formula": "Sc2CoGa", "space_group": "P4/mmm", "share_of_atoms": 0.5, "formation_energy_eV_per_atom": -0.531, "structure_is_from": "Alexandria"}, {"formula": "Sc2CoCu", "space_group": "P4/mmm", "share_of_atoms": 0.5, "formation_energy_eV_per_atom": -0.294, "structure_is_from": "Alexandria"}], "energy_above_that_mixture_meV_per_atom": 29}, "structure": {"cell": {"a": 4.565, "c": 22.416}, "sites": [["Sc", "6c", 0, 0, 0.1227], ["Sc", "6c", 0, 0, 0.3732], ["Co", "6c", 0, 0, 0.2483], ["Cu", "3a", 0, 0, 0], ["Ga", "3b", 0, 0, 0.5]], "relaxed_in": "r²SCAN", "before_relaxation": {"source": "a calculated one from the Alexandria database", "space_group": "R-3m", "cell": {"a": 4.546, "c": 22.343}, "sites": [["Sc", "6c", 0, 0, 0.1223], ["Sc", "6c", 0, 0, 0.3728], ["Co", "6c", 0, 0, 0.2486], ["Cu", "3a", 0, 0, 0], ["Ga", "3b", 0, 0, 0.5]]}}, "run_times": {"relaxation_and_ground_state": ["The learned potential PET-OMat, first guess at the structure, which DFT may not use (8 atoms): 9 s on 4 vCPUs (AMD EPYC).", "r²SCAN single point, 4 runs (8 atoms): from 9 s (64 k-points, spin-polarised) to 22 s (392 k-points, spin-polarised, light settings) on 4 vCPUs (AMD EPYC), summing to 57 s.", "r²SCAN single point, 9 runs (spin-polarised): from 8 s (16 atoms, 196 k-points, light settings) to 26 s (16 atoms, 432 k-points) on 16 vCPUs (AMD EPYC), summing to 2.9 min.", "r²SCAN relaxation, 3 runs (spin-polarised): from 13 s to 16 s (both of those: 8 atoms, 256 k-points, 5 steps) on 16 vCPUs (AMD EPYC), summing to 42 s.", "r²SCAN single point with band energies (8 atoms, 864 k-points, bands at 180 k-points, spin-polarised): 20 s on 16 vCPUs (AMD EPYC).", "Together these used 67 vCPU-minutes."]}}